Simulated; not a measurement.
{"formula": "Pd3PtGe4", "space_group": "Pm", "property": "Bader charges", "method": {"name": "r²SCAN, with Bader's analysis of the density", "program": "our DFT code", "known_error": "In our tests on over 100 crystals, our DFT code's and VASP's mean charges of an element differed by 0.01 e in the median, and by about 0.3 e at most, in perchlorates, where our DFT code's match a calculation with all the electrons."}, "notes": ["Sites are numbered by element in the order of the structure's list, and are given only where an element's atoms differ by 0.05 e or more.", "A Bader charge is not an oxidation state: in a salt it's usually smaller, and in an alloy it also counts how the atoms share the space.", "Our own script averages the atoms' charges, and gives any maximum of the density on a bond between two like atoms of a non-metal or metalloid to those atoms.", "Electrons between the atoms, as in an electride, count as an atom's unless the density has a maximum there.", "The values leave out spin–orbit coupling."], "structure": {"cell": {"a": 5.769, "b": 3.61, "c": 6.231, "beta": 90.03}, "sites": [["Pd", "1a", 0, 0, 0], ["Pd", "1a", 0.4996, 0, 0.8881], ["Pd", "1b", 0.0047, 0.5, 0.383], ["Pt", "1b", 0.5034, 0.5, 0.501], ["Ge", "1a", 0.3173, 0, 0.2745], ["Ge", "1a", 0.812, 0, 0.6114], ["Ge", "1b", 0.1884, 0.5, 0.7729], ["Ge", "1b", 0.6891, 0.5, 0.1126]], "relaxed_in": "r²SCAN", "starting_structure": "a calculated one from the Open Quantum Materials Database"}, "values": {"mean_charges_e": {"Pd": -0.34, "Pt": -0.73, "Ge": 0.44}, "charges_of_unlike_sites_e": {"Ge1": 0.48, "Ge2": 0.43, "Ge3": 0.41, "Ge4": 0.42}, "mean_basin_volumes_Å3": {"Pd": 16.9, "Pt": 19.6, "Ge": 14.9}}, "ground_state": {"method": "r²SCAN", "program": "our DFT code", "energy_above_hull_meV_per_atom": 0, "magnetic_order": "none"}, "run_times": {"this_property": ["Our DFT code, r²SCAN single point with Bader charges (8 atoms, 672 k-points): 23 s on 16 vCPUs (AMD EPYC)."]}}